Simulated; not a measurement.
{"formula": "C14H13NO2", "space_group": "P-1", "property": "effective masses", "method": {"name": "r²SCAN+rVV10 without spin–orbit coupling or phonons, as the bare bands' conductivity masses, averaged over each edge's carriers at 300 K", "program": "The DFT code and BoltzTraP2 26.3.1"}, "notes": ["A carrier's mass is the harmonic mean over directions.", "The distance to the next band is the least at one k-point, among the states within 0.1 eV of the edge.", "Values are capped at 50 mₑ. A heavier mass is only rough, and the interpolation's noise can make it far too light.", "Coordinates of k are in the reciprocal axes of the conventional cell.", "The remaining notes are on the crystal's structure and ground state.", "In a crystal of molecules, the gap in r²SCAN+rVV10 was typically 35 to 45% narrower than by G₀W₀ in our tests."], "structure": {"cell": {"a": 6.319, "b": 7.143, "c": 13.349, "alpha": 90.71, "beta": 93.15, "gamma": 113.14}, "sites": [["C", "2i", -0.0007, 0.3659, 0.1131], ["C", "2i", 0.0225, 0.9348, 0.668], ["C", "2i", 0.0323, 0.0986, 0.7276], ["C", "2i", 0.0333, 0.5058, 0.8118], ["C", "2i", 0.1401, 0.8253, 0.2846], ["C", "2i", 0.1589, 0.1606, 0.4043], ["C", "2i", 0.1643, 0.3374, 0.4677], ["C", "2i", 0.1842, 0.8172, 0.918], ["C", "2i", 0.2175, 0.4221, 0.066], ["C", "2i", 0.2529, 0.5665, 0.7739], ["C", "2i", 0.3226, 0.92, 0.3561], ["C", "2i", 0.3321, 0.0861, 0.4143], ["C", "2i", 0.3984, 0.8732, 0.8803], ["C", "2i", 0.4315, 0.7441, 0.8089], ["H", "2i", 0.0102, 0.2938, 0.5103], ["H", "2i", 0.1561, 0.8761, 0.6795], ["H", "2i", 0.1695, 0.1635, 0.786], ["H", "2i", 0.1687, 0.4641, 0.4213], ["H", "2i", 0.1536, 0.9144, 0.9733], ["H", "2i", 0.2815, 0.4728, 0.7164], ["H", "2i", 0.3003, 0.6856, 0.1962], ["H", "2i", 0.3143, 0.3925, 0.5213], ["H", "2i", 0.3766, 0.3497, 0.9647], ["H", "2i", 0.4599, 0.8648, 0.364], ["H", "2i", 0.4783, 0.1598, 0.4678], ["H", "2i", 0.4005, 0.2162, 0.2206], ["H", "2i", 0.4615, -0.0139, 0.0938], ["O", "2i", 0.2208, 0.2953, 0.9942], ["O", "2i", 0.391, 0.5795, 0.0905], ["N", "2i", 0.1466, 0.6674, 0.2233]], "relaxed_in": "r²SCAN+rVV10", "starting_structure": "a measured one from the Crystallography Open Database"}, "values": {"electron_mass_mₑ": 4.1, "electron_masses_by_direction_mₑ": {"along a": 1.5, "at 17° from the normal to the ac plane": 18, "at 18° from c": 44}, "electron_density_of_states_mass_mₑ": 5.3, "effective_density_of_conduction_states_at_300_K_per_cm3": 3e+20, "conduction_bottom_at": "zone-boundary point k = (−0.5, 0.5, 0.5)", "distance_to_the_next_conduction_band_eV": 0.35, "hole_mass_mₑ": 5.6, "hole_masses_by_direction_mₑ": {"along [011]": 2.2, "at 16° from [110]": 16, "at 25° from [1−10]": "over 50"}, "hole_density_of_states_mass_mₑ": 9.4, "effective_density_of_valence_states_at_300_K_per_cm3": 7.2e+20, "valence_top_at": "near k = (0.34, 0.29, −0.22)", "distance_to_the_next_valence_band_eV": 0.04}, "ground_state": {"method": "r²SCAN+rVV10", "program": "dft", "energy_above_hull_meV_per_atom": 152, "magnetic_order": "none"}, "notes_on_the_results": {"notes": ["Holes, whose edge lies at a point near k = (0.34, 0.29, −0.22): 2.20 mₑ along [011], 15.8 at 16° from [110] and 62 at 25° from [1−10], with a harmonic mean of 5.63. Their density-of-states mass, with all bands and valleys, is 9.40 mₑ. At the edge's own wavevector, the next band lies 0.23 eV lower. Among the states within 0.1 eV of the edge, that vertical distance falls to about 0.04 eV.", "The remaining notes are on the crystal's structure and ground state.", "Its volume ends 8% smaller than in the measured structure from which it began. The calculation leaves out thermal and zero-point expansion."], "on_the_method": {"known_error": "We have no test on crystals of molecules or on bands as narrow as its electrons' and holes', whose masses depend strongly on the functional, and whose real carriers often hop as small polarons."}}, "run_times": {"this_property": ["r²SCAN+rVV10 single point with band energies, 6 runs (60 atoms, 18 k-points): from 6 s (bands at 2 k-points) to 72 s (bands at 320 k-points) on 16 vCPUs (AMD EPYC), summing to 4.2 min.", "BoltzTraP2, band interpolation and Boltzmann transport (60 atoms, 4 bands, 588 irreducible k-points): 8 s on 4 vCPUs (AMD EPYC).", "Together these used 67 vCPU-minutes."]}}